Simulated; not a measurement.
{"formula": "MnFe3Pt12", "space_group": "P4/mmm", "property": "Bader charges", "method": {"name": "r²SCAN, with Bader's analysis of the density", "program": "our DFT code", "known_error": "In our tests on over 100 crystals, our DFT code's and VASP's mean charges of an element differed by 0.01 e in the median, and by about 0.3 e at most, in perchlorates, where our DFT code's match a calculation with all the electrons."}, "notes": ["Sites are numbered by element in the order of the structure's list, and are given only where an element's atoms differ by 0.05 e or more.", "A Bader charge is not an oxidation state: in a salt it's usually smaller, and in an alloy it also counts how the atoms share the space.", "Our own script averages the atoms' charges, and gives any maximum of the density on a bond between two like atoms of a non-metal or metalloid to those atoms.", "Electrons between the atoms, as in an electride, count as an atom's unless the density has a maximum there.", "The values leave out spin–orbit coupling.", "The remaining notes are on the crystal's structure and ground state.", "r²SCAN puts the magnetic metals Cr, Fe and Co too low in energy beside many of their compounds, so one that has been made can seem unstable, most of all where that element is among its competing phases.", "r²SCAN can give a metal moments that are too large, or that the real one lacks, and can choose the wrong order."], "caution": "The crystal's structure or ground state is in some doubt; see the notes after the results.", "values": {"mean_charges_e": {"Mn": 1.12, "Fe": 1.05, "Pt": -0.36}, "charges_of_unlike_sites_e": {"Pt1": -0.39, "Pt2": -0.34, "Pt3": -0.33, "Pt4": -0.37, "Pt5": -0.35}, "mean_basin_volumes_Å3": {"Mn": 9.6, "Fe": 9.5, "Pt": 16.5}}, "structure": {"cell": {"a": 3.907, "c": 15.44}, "sites": [["Mn", "1a", 0, 0, 0], ["Fe", "1b", 0, 0, 0.5], ["Fe", "2g", 0, 0, 0.2503], ["Pt", "1c", 0.5, 0.5, 0], ["Pt", "1d", 0.5, 0.5, 0.5], ["Pt", "2h", 0.5, 0.5, 0.2514], ["Pt", "4i", 0, 0.5, 0.1277], ["Pt", "4i", 0, 0.5, 0.3757]], "relaxed_in": "r²SCAN", "starting_structure": "a calculated one from the Alexandria database"}, "ground_state": {"method": "r²SCAN", "program": "our DFT code", "energy_above_hull_meV_per_atom": 3, "magnetic_order": "ferrimagnetic", "kind_of_order_is_decided_in_this_method": false}, "notes_on_the_results": {"notes": ["The remaining notes are on the crystal's structure and ground state.", "The magnetic order is undecided, since the lowest states are too close to rank with confidence."]}, "run_times": {"this_property": ["Our DFT code, r²SCAN single point with Bader charges (16 atoms, 864 k-points, spin-polarised): 2.6 min on 16 vCPUs (Intel Xeon)."]}}